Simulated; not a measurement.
{"film": "amorphous In–Ga–Zn oxide (In:Ga:Zn = 3:2:1)", "defect": "one added H", "method": "Plane-wave PAW DFT in VASP 6.6.1, with the potentials In_d, Ga_d_GW, Zn, O and H, at 450 eV, in a periodic amorphous cell of about 72 metal atoms, made self-consistent at the one k-point (¼, ¼, ¼). Each run begins with a rough one in PBEsol, which in a charged cell gives a BRMIX warning, as it starts from neutral atoms. Every run is a single point at a structure that r²SCAN relaxed in our DFT code, in a cell that a learned potential had quenched. A defect's structure is a minimum from a search about one site. It needn't be the lowest there, nor its charge the stable one. The cell has one defect for about 100 O, and a uniform background cancels any charge. Its O are matched to the perfect film's by the least movement, which also names any vacant site, and a distance from the defect is from the nearest of that site and its H. r²SCAN and LAK are meta-GGAs, and HSE06 is a screened hybrid. A shift is a core electron's binding energy, as XPS sees it, less its element's mean in the perfect cell. An initial-state shift has no hole, and is that of the depth of r²SCAN's 1s level, for the metals too. A shift with the hole comes from the cost in total energy of taking an electron from one atom's O 1s, In 3d, Ga 2p or Zn 2p shell and out of the cell, while the valence electrons relax, without spin, and the atoms and the other core electrons are held. That cost less the 1s level's depth is set against its mean over eight O, or two atoms of that metal, drawn at random from the perfect cell, and the difference is added to the initial-state shift. A defect's cell is aligned with the perfect one on the levels of the half of the atoms that lie furthest from the defect. The atoms described are any hydroxyl's O, the nearest metal to any H on metal and, where electrons are trapped, the nearby metal or pair of metals whose spheres gain most s electrons in r²SCAN. Beside an H, those must also match the metals that hold the electrons in our DFT code. If that leaves no O or no metal, the most changed one is added, which is that within 4 Å whose 1s level the defect moves most, up or down. In, Ga and Zn count as bonded to O within 2.65, 2.35 and 2.5 Å, and to H within 2.45, 2.2 and 2.25, and H to O within 1.3.", "film's_making": "The film is modelled by 8 cubic, periodic and stoichiometric cells of 174 atoms, with no surface and no hydrogen of their own. A learned potential cooled each from a melt, at 10 K/ps from 1,900 to 700 K, at no pressure. r²SCAN relaxed the cells to zero pressure, though a cube keeps a shear stress of about 1 GPa, and aged them: it put a vacancy (neutral, and +2) or a proton at each O, or a hydride beside each metal atom, relaxed, undid that and relaxed again, and kept any form that was over 0.04 eV lower with no O–O or metal–metal bond. A wider search can still find lower ones. A sputtered or ALD film isn't made so, and its structure may differ.", "known_errors": "An initial-state shift can have the wrong sign beside a defect: in our first 450 or so defects, r²SCAN's hole added 0.4 to 1.0 eV at a hydroxyl, and took 0.3 to 1.0 eV from a metal with trapped electrons, 0.2 ± 0.1 from a hydride's metal and 0.1 ± 0.2 from an O beside a vacancy. Beside a charged defect that was alone, with no free carriers, the shifts would be roughly 0.2 eV higher for each positive charge and lower for each negative one, which can be 100% of them, and that isn't added. The few drawn atoms leave the zero of the shifts with a hole unsure by about 0.04 eV, or 8% of a shift of 0.5 eV. In five defects' cells, a cutoff of 600 eV or four k-points moved r²SCAN's shifts by at most 0.01 eV, or 2% of their mean size. Between gases, such shifts were within about 5% of those of PySCF with all electrons, though each metal had only two or three gases. No larger cell was tried, and no second code has repeated a film.", "lab_check": "Against hydroxyls' measured O 1s shifts in eight crystalline hydroxides and oxyhydroxides, r²SCAN's were 14% (0.16 eV) off on average, mostly too small, which passes our bar of 25%. LAK's and HSE06's were 12% off. In amorphous InGaZnO₄, ZnGa₂O₄ and ZnAl₂O₄, seven separations of O 1s from a metal's line, less the same in that metal's own oxide, were 92% (0.23 eV) off in r²SCAN, which misses that bar, though the sources themselves scatter by 0.1 to 0.3 eV. The shifts of metal–metal bonds in GaSe and InSe had the right sign and were 33% too small, but are too few for a test. No shift at a vacancy or a hydride was checked.", "series": "XPS shifts: added H atoms in amorphous In–Ga–Zn oxide (In:Ga:Zn = 3:2:1)", "cell": {"name": "cell 5, site 109", "atoms_with_no_defect": "In36 Ga24 Zn12 O102", "side_Å": 12.98, "film's_density_g/cm³": 6.15}, "charge": "−1", "hydrogen_is": "H on metal", "atoms_within_4_Å_of_the_defect_or_described_below,_by_their_numbers_in_this_cell,_xyz_in_Å": "H 174: 0.00 0.00 0.00; Ga 39: 1.34 0.86 -0.55; In 7: 0.55 -1.19 1.64; In 26: -0.53 -1.36 -1.55; O 124: -0.86 -2.15 0.35; O 166: 1.27 -0.29 -2.07; O 109: 2.17 0.16 1.13; O 106: 0.26 2.43 -0.61; O 94: -0.67 0.37 2.47; O 98: -1.51 0.51 -2.11; In 15: -0.72 2.38 1.53; O 99: -2.48 1.37 0.71; Ga 48: -2.49 -0.17 2.08; Ga 46: -2.81 1.32 -1.12; O 96: 2.90 1.88 -0.82; O 112: 1.35 2.68 1.93; In 6: -0.60 2.34 -2.73; Ga 41: 1.92 1.20 2.91; O 74: 1.89 -2.91 -1.49; O 147: 1.71 -0.66 3.53", "about_this_form": ["This form came from a search for H on metal, which usually isn't the lowest at this charge: in r²SCAN a hydroxyl beside a metal–metal bond is often lower."], "atoms": [{"line": "O 1s of atom 166", "is": "the most changed O within 4 Å", "neighbours_(and_how_many_O_each_metal_has)": "Ga at 1.91 Å (4 O), Ga at 2.02 Å (6 O), In at 2.16 Å (4 O), In at 2.29 Å (6 O)", "from_the_defect_Å": 2.45, "in_the_perfect_film": "Ga at 1.84 Å (4 O), Ga at 2.08 Å (6 O), In at 2.13 Å (4 O), In at 2.39 Å (6 O)", "moved_from_there_Å": 0.13, "initial-state_shift_in_r²SCAN_eV": 0.14, "of_which_the_change_from_the_perfect_film_eV": -0.4, "shift_with_the_hole_eV": {"r²SCAN": 0.13, "LAK": 0.12, "HSE06": 0.14}}, {"line": "Ga 2p of atom 39", "is": "the nearest metal to an H on metal", "neighbours": "O at 1.88, 1.91, 1.91 and 2.00 Å; H at 1.69 Å; nearest metal Zn at 2.91 Å", "from_the_defect_Å": 1.69, "in_the_perfect_film": "O at 1.84, 1.84, 1.85 and 1.88 Å; nearest metal Zn at 2.81 Å", "moved_from_there_Å": 0.14, "initial-state_shift_in_r²SCAN_eV": 0.05, "of_which_the_change_from_the_perfect_film_eV": -0.1, "shift_with_the_hole_eV": {"r²SCAN": -0.14, "LAK": -0.13, "HSE06": -0.16}}], "other_atoms_within_4_Å": {"columns": "the atom (and its neighbours), its distance from the defect in Å, its initial-state shift in r²SCAN, and the change in that from the perfect film, in eV", "rows": ["In 7 (5 O and 1 H, was 6 O) 2.10 0.35 0.26", "In 26 (4 O and 1 H, was 4 O) 2.13 0.41 -0.02", "O 124 (In3) 2.34 -0.23 -0.28", "O 109 (InGa2Zn) 2.45 0.21 -0.11", "O 106 (In3Ga) 2.52 -0.03 -0.23", "O 94 (In2Ga, was In2Ga2) 2.58 -0.06 0.14", "O 98 (In2Ga) 2.65 0.19 -0.08", "In 15 (6 O) 2.92 0.24 0.06", "O 99 (InGa2) 2.92 0.32 -0.07", "Ga 48 (5 O) 3.25 -0.09 -0.28", "Ga 46 (4 O) 3.30 0.14 -0.07", "O 96 (In2GaZn) 3.55 -0.03 -0.19", "O 112 (In2Ga) 3.57 -0.05 0.06", "In 6 (6 O) 3.64 0.16 -0.05", "Ga 41 (5 O, was 6 O) 3.68 0.34 0.11", "O 74 (In2Ga) 3.78 -0.59 0.05", "O 147 (In2Ga2) 3.98 0.65 0.03"]}, "initial-state_shifts_in_r²SCAN_of_the_cell's_102_O": {"mean_change_from_the_perfect_film_of_the_11_within_4_Å_eV": -0.1, "greatest_eV": {"here": 0.65, "at_the_same_sites_in_the_perfect_film": 0.63}, "number_over_+0.8_eV": {"here": 0, "at_the_same_sites_in_the_perfect_film": 0}}, "rough_addition_to_the_shifts_beside_the_defect_if_it_were_alone,_with_no_background_or_free_carriers,_as_a_point_charge_in_the_film's_calculated_static_permittivity_eV": -0.18, "mean_seconds_for_one_hole_on_16_vCPUs,_with_the_last_two_starting_from_r²SCAN's_orbitals": {"the start in PBEsol": 230, "r²SCAN": 377, "LAK": 476, "HSE06": 2416}, "run_times": ["r²SCAN ground state, with core levels and field gradients, in VASP, 2 runs (174 to 175 atoms): 596 to 731 s each on 16 vCPUs (Intel Xeon).", "single points with a core hole in r²SCAN, then LAK, then HSE06, in VASP, 2 runs (175 atoms): 3,375 to 3,627 s each on 16 vCPUs (Intel Xeon).", "LAK ground state, with core levels and field gradients, in VASP (175 atoms): 609 s on 16 vCPUs (Intel Xeon).", "HSE06 ground state, with core levels and field gradients, in VASP (175 atoms): 3,945 s on 16 vCPUs (Intel Xeon)."]}